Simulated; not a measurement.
{"material": "amorphous SiO₂/largely crystalline HfO₂ with an oxide layer of 75% Tm and 25% In", "family": "dipole layers between amorphous silica and largely crystalline hafnia", "design": {"dopant": "Tm", "codopant": "In", "share": 25}, "added_cations_1e14_per_cm2": {"In": 1.81, "Tm": 5.44}, "method": "Learned potentials made this structure. NEP89 quenched the two films, and PET-MAD relaxed them, and then, with every mass set to 25 u, melted the middle of the stack at 5000 K, held it at 3200 K for 4.5 ps, cooled it to 1400 K in 9 ps and then to 100 K, and relaxed it. r²SCAN in our DFT code at 500 eV (PAW, Γ point, dipole correction) then relaxed it for up to 12 steps, towards 0.12 eV/Å. Atoms tagged 0 stayed where the potentials put them, and those tagged 2 moved as one body. The undoped stacks' and crystalline oxides' values were calculated beforehand in our DFT code, with the same PAW files. A threshold shift is the vacuum step of a blank, which is the same stack with a layer of HfO₂, less this stack's. The learned potential is poor for open 4f shells, so it melted Lu in place of Tm, and only the DFT relaxation tells the two apart. There Tm is trivalent, with its 4f electrons held in the core, so their levels are left out of the gap.", "check_against_measurements": "This method missed its check: for six elements, differences between mean shifts were 0.32 V off, where 0.25 was allowed and predicting no change gives 0.44. That supports a large change's direction, and not its size. The other quantities are unchecked. No measured shift was compared for In. No measured shift was compared for Tm.", "limits": "There is no silicon channel, gate metal or fixed charge, and the layer was put at the interface by hand. The potentials have no explicit long-range electrostatics. PET-MAD's energies favour large dipoles more than r²SCAN's do, so it probably exaggerates differences between layers. The slab's free faces can set its gap. The melt's height is fixed by an assumed volume for each oxide, which the added thickness mostly repeats.", "note": "This is one small glass. Its step scatters from glass to glass by 0.6 to 1.2 V, depending on the layer, so only the mean of many is a prediction. A state's shares are as our DFT code divides it among the atoms, and another division would give other shares.", "caution": "Some of these results are doubtful; see the notes after them.", "zero_of_the_shifts": "The blank only adds HfO₂ to HfO₂, which should shift nothing, yet its vacuum step lies 0.26 ± 0.05 V from that of the stack with no layer, for an unknown cause. So the zero of these shifts is unsure by about that much, and those from the blank were mostly more negative than the measured ones. This layer's mean shift is negative from the blank and positive from the stack with no layer, so the calculation doesn't show which way it moves a threshold.", "threshold_shift_of_all_cells_V": {"mean": -0.171, "standard_error": 0.075, "cells": 128, "mean_from_the_stack_with_no_layer": 0.094}, "r2SCAN": {"vacuum_step_hafnia_less_silica_eV": -1.105, "slab_gap_eV": 3.712, "highest_filled_state_shares": {"O": 0.95, "Si": 0.01, "Hf": 0.02, "Tm": 0.01, "In": 0.02}, "lowest_empty_state_shares": {"O": 0.52, "Si": 0.02, "Hf": 0.18, "Tm": 0.06, "In": 0.23}, "threshold_shift_V": 0.13, "largest_force_left_eV_per_angstrom": 0.108, "dopants": {"In": {"effective_coordination_number": 5.25, "oxygen_bond_angstrom": 2.156, "share_of_its_oxygens_on_Si": 0.0, "share_of_its_oxygens_on_Hf": 1.0}, "Tm": {"effective_coordination_number": 5.37, "oxygen_bond_angstrom": 2.211, "share_of_its_oxygens_on_Si": 0.45, "share_of_its_oxygens_on_Hf": 0.79}}, "Si_O_Si_bridges": 42, "oxygens_on_one_Si": 12, "O_O_bonds": 0}, "structure_from_the_learned_potentials": {"cell_angstrom": [10.5, 10.5, 29.0], "elements": "O O O O O O Si O Si Si Si O O O O O Si Si Si O O O O O O Si Si Si O O O Si O O O O Si O O O O Si O O O O Si Si O O Si Si O O Si O O O O O Si Si Si Si O O O Si O O O Si O O Hf O O Hf O Hf O O O Hf O Hf O O O O Hf O Hf Hf Hf Hf O O O O O O Hf O O O Hf O Hf O O O O Hf O O Hf Hf O O O Hf O O Hf O Hf O O O Hf Hf O O O Hf Hf O O O O Hf O O Tm O In O O In Tm O Tm Tm Tm O O Tm O O O O O O", "tags": "10111001101101000101001001100010000101111001000010001111001111100101010121112212222122111221211121121122211112112222121221122112211122122111222111111111111111111111", "positions_angstrom": [[7.92, 2.749, 9.572], [5.072, 6.774, 6.399], [5.342, 6.2, 9.968], [8.034, 4.185, 11.587], [1.304, 8.247, 11.784], [7.881, 7.636, 6.062], [1.552, 8.604, 6.404], [8.042, 7.197, 13.375], [3.969, 5.423, 9.749], [4.148, 9.952, 6.236], [8.223, 0.116, 11.647], [7.086, 7.758, 10.918], [2.979, 3.093, 6.306], [5.52, 7.979, 13.303], [3.766, 5.393, 8.129], [9.77, 1.144, 8.493], [4.413, 2.364, 6.537], [2.56, 2.668, 16.498], [8.202, 1.289, 8.897], [3.972, 3.878, 10.212], [1.189, 4.68, 7.888], [5.832, 3.13, 6.229], [3.562, 7.521, 15.15], [2.469, 7.542, 7.268], [9.342, 5.638, 5.34], [1.596, 6.7, 11.352], [4.16, 2.57, 11.147], [9.357, 4.074, 5.787], [6.7, 7.83, 8.253], [0.802, 9.751, 7.268], [0.704, 6.598, 9.981], [0.252, 5.694, 8.749], [4.373, 0.968, 5.689], [9.897, 6.681, 7.748], [2.63, 5.498, 5.806], [7.679, 5.591, 9.385], [3.447, 0.871, 8.69], [8.047, 1.578, 12.311], [0.598, 9.761, 9.757], [5.696, 2.771, 11.85], [1.472, 5.868, 12.707], [7.42, 2.819, 6.509], [1.883, 1.278, 8.507], [3.029, 6.33, 10.678], [0.444, 3.66, 5.699], [4.423, 2.023, 8.126], [1.805, 4.212, 6.431], [0.62, 0.262, 8.507], [7.2, 9.701, 12.587], [3.784, 10.035, 7.829], [9.432, 7.019, 6.208], [6.34, 7.835, 6.676], [3.061, 1.2, 16.011], [9.916, 4.521, 9.569], [6.729, 6.872, 9.599], [4.667, 5.462, 14.134], [8.34, 2.939, 5.101], [7.462, 1.465, 7.442], [1.944, 9.728, 14.587], [3.883, 1.17, 10.296], [5.009, 6.99, 14.567], [8.396, 4.262, 9.982], [6.993, 8.007, 12.522], [3.541, 6.37, 6.854], [8.438, 3.956, 7.185], [7.836, 0.185, 10.044], [2.795, 9.296, 5.531], [7.267, 3.019, 12.404], [5.598, 9.187, 6.111], [9.68, 9.97, 11.922], [0.24, 7.899, 5.665], [0.711, 9.673, 11.359], [7.733, 3.112, 21.881], [1.294, 1.57, 19.539], [1.978, 7.048, 19.29], [0.578, 5.69, 15.848], [7.732, 10.113, 21.881], [3.894, 1.358, 22.378], [6.263, 7.182, 15.641], [1.229, 6.607, 23.473], [7.777, 1.36, 23.838], [10.261, 6.609, 22.079], [10.26, 3.109, 22.081], [10.498, 4.74, 17.446], [2.524, 4.858, 23.849], [1.229, 3.107, 23.474], [6.537, 7.949, 19.647], [9.141, 10.0, 18.304], [6.696, 5.279, 19.447], [7.776, 4.859, 23.836], [6.484, 3.106, 23.468], [10.221, 6.6, 18.507], [9.146, 4.858, 22.365], [2.639, 3.228, 19.697], [5.137, 6.458, 19.807], [7.803, 9.981, 19.767], [0.083, 1.357, 23.894], [4.653, 6.976, 17.984], [3.878, 4.861, 20.251], [5.337, 1.356, 23.899], [5.963, 1.848, 15.698], [8.896, 1.323, 16.115], [1.23, 10.106, 23.474], [0.082, 4.858, 23.895], [2.483, 6.611, 21.892], [9.103, 4.879, 20.284], [2.383, 0.981, 13.562], [8.976, 8.378, 20.304], [2.843, 9.325, 16.32], [10.259, 10.107, 22.082], [1.694, 0.301, 11.878], [2.994, 3.716, 15.326], [5.007, 10.107, 22.086], [6.483, 6.606, 23.467], [2.524, 1.361, 23.85], [5.336, 8.356, 23.899], [6.087, 8.266, 17.498], [9.147, 1.358, 22.366], [3.448, 10.114, 18.176], [2.482, 3.112, 21.89], [7.734, 6.611, 21.88], [8.31, 6.608, 19.584], [1.578, 4.884, 18.932], [2.524, 8.36, 23.847], [3.896, 8.357, 22.376], [1.056, 8.778, 19.604], [10.26, 8.52, 17.628], [5.336, 4.857, 23.898], [7.776, 8.359, 23.835], [3.492, 2.88, 17.874], [2.373, 10.376, 19.778], [7.732, 2.893, 16.338], [0.082, 8.356, 23.896], [5.008, 3.107, 22.086], [5.036, 9.609, 16.168], [6.484, 10.106, 23.468], [9.147, 8.357, 22.365], [8.04, 7.523, 17.585], [8.669, 1.324, 20.13], [3.599, 8.023, 20.202], [5.008, 6.606, 22.084], [3.894, 4.857, 22.377], [2.482, 10.113, 21.891], [1.034, 2.927, 17.005], [5.995, 0.013, 14.499], [7.052, 3.372, 13.965], [7.727, 3.32, 19.696], [0.693, 1.662, 14.259], [1.909, 7.773, 17.414], [10.386, 0.051, 15.17], [5.001, 1.166, 17.597], [4.47, 0.904, 13.673], [8.468, 6.746, 15.379], [2.285, 5.723, 14.605], [4.824, 3.188, 14.101], [6.37, 10.161, 18.387], [3.764, 1.442, 20.252], [10.152, 1.376, 18.13], [6.636, 2.6, 18.059], [9.163, 3.247, 18.053], [0.914, 10.211, 17.085], [9.675, 8.607, 15.688], [8.553, 4.776, 16.209], [3.235, 2.72, 12.478]]}, "structure_after_r2SCAN": {"cell_angstrom": [10.5, 10.5, 29.0], "elements": "O O O O O O Si O Si Si Si O O O O O Si Si Si O O O O O O Si Si Si O O O Si O O O O Si O O O O Si O O O O Si Si O O Si Si O O Si O O O O O Si Si Si Si O O O Si O O O Si O O Hf O O Hf O Hf O O O Hf O Hf O O O O Hf O Hf Hf Hf Hf O O O O O O Hf O O O Hf O Hf O O O O Hf O O Hf Hf O O O Hf O O Hf O Hf O O O Hf Hf O O O Hf Hf O O O O Hf O O Tm O In O O In Tm O Tm Tm Tm O O Tm O O O O O O", "tags": "10111001101101000101001001100010000101111001000010001111001111100101010121112212222122111221211121121122211112112222121221122112211122122111222111111111111111111111", "positions_angstrom": [[7.933, 2.738, 9.572], [5.072, 6.774, 6.399], [5.337, 6.238, 9.978], [8.048, 4.161, 11.576], [1.325, 8.233, 11.75], [7.881, 7.636, 6.062], [1.552, 8.604, 6.404], [8.094, 7.104, 13.167], [3.988, 5.417, 9.748], [4.148, 9.952, 6.236], [8.244, 0.074, 11.608], [7.219, 7.748, 10.771], [2.979, 3.093, 6.306], [5.519, 7.811, 13.002], [3.766, 5.393, 8.129], [9.77, 1.144, 8.493], [4.413, 2.364, 6.537], [2.461, 2.588, 16.235], [8.202, 1.289, 8.897], [4.031, 3.861, 10.166], [1.189, 4.68, 7.888], [5.832, 3.13, 6.229], [3.544, 7.391, 14.848], [2.469, 7.542, 7.268], [9.342, 5.638, 5.34], [1.576, 6.69, 11.299], [4.182, 2.549, 11.098], [9.357, 4.074, 5.787], [6.7, 7.83, 8.253], [0.802, 9.751, 7.268], [0.721, 6.652, 9.916], [0.252, 5.694, 8.749], [4.373, 0.968, 5.689], [9.897, 6.681, 7.748], [2.63, 5.498, 5.806], [7.622, 5.504, 9.308], [3.447, 0.871, 8.69], [8.031, 1.527, 12.286], [0.532, 9.709, 9.709], [5.714, 2.745, 11.801], [1.338, 5.803, 12.594], [7.42, 2.819, 6.509], [1.883, 1.278, 8.507], [3.019, 6.283, 10.681], [0.444, 3.66, 5.699], [4.423, 2.023, 8.126], [1.805, 4.212, 6.431], [0.62, 0.262, 8.507], [7.23, 9.613, 12.493], [3.784, 10.035, 7.829], [9.432, 7.019, 6.208], [6.34, 7.835, 6.676], [3.032, 1.169, 15.684], [9.923, 4.544, 9.599], [6.741, 6.828, 9.542], [4.645, 5.327, 13.885], [8.34, 2.939, 5.101], [7.462, 1.465, 7.442], [1.924, 9.614, 14.347], [3.915, 1.14, 10.274], [4.996, 6.851, 14.275], [8.401, 4.25, 9.972], [7.033, 7.927, 12.359], [3.541, 6.37, 6.854], [8.438, 3.956, 7.185], [7.846, 0.163, 10.018], [2.795, 9.296, 5.531], [7.27, 2.981, 12.362], [5.598, 9.187, 6.111], [9.706, 9.957, 11.927], [0.24, 7.899, 5.665], [0.717, 9.645, 11.299], [7.58, 2.947, 21.517], [1.183, 1.393, 19.228], [1.816, 6.836, 19.036], [0.33, 5.606, 15.584], [7.58, 9.948, 21.518], [3.742, 1.193, 22.014], [6.249, 7.068, 15.33], [1.076, 6.442, 23.109], [7.624, 1.195, 23.474], [10.108, 6.444, 21.716], [10.107, 2.944, 21.718], [10.329, 4.577, 17.188], [2.371, 4.693, 23.486], [1.077, 2.942, 23.11], [6.418, 7.789, 19.289], [9.041, 9.851, 17.961], [6.566, 5.131, 19.097], [7.624, 4.694, 23.472], [6.331, 2.942, 23.104], [10.143, 6.448, 18.249], [8.994, 4.693, 22.002], [2.48, 3.064, 19.373], [5.005, 6.302, 19.432], [7.701, 9.832, 19.412], [-0.07, 1.193, 23.53], [4.59, 6.828, 17.6], [3.729, 4.723, 19.896], [5.184, 1.192, 23.535], [5.865, 1.718, 15.456], [8.788, 1.157, 15.773], [1.077, 9.942, 23.11], [-0.07, 4.694, 23.532], [2.33, 6.446, 21.528], [8.978, 4.717, 19.917], [2.396, 0.915, 13.429], [8.855, 8.221, 19.949], [2.791, 9.083, 16.056], [10.106, 9.942, 21.719], [1.704, 0.301, 11.716], [2.906, 3.698, 15.141], [4.855, 9.942, 21.722], [6.33, 6.441, 23.103], [2.371, 1.196, 23.487], [5.183, 8.191, 23.535], [6.022, 8.114, 17.159], [8.994, 1.193, 22.002], [3.379, 9.94, 17.852], [2.329, 2.947, 21.527], [7.581, 6.446, 21.517], [8.18, 6.459, 19.238], [1.413, 4.705, 18.674], [2.372, 8.195, 23.484], [3.743, 8.192, 22.013], [0.929, 8.606, 19.277], [10.19, 8.366, 17.364], [5.184, 4.692, 23.535], [7.623, 8.194, 23.472], [3.399, 2.761, 17.6], [2.259, 10.192, 19.416], [7.648, 2.74, 16.057], [-0.071, 8.191, 23.532], [4.855, 2.942, 21.722], [4.933, 9.455, 15.874], [6.331, 9.941, 23.104], [8.994, 8.192, 22.002], [7.998, 7.381, 17.266], [8.572, 1.159, 19.796], [3.466, 7.86, 19.851], [4.855, 6.442, 21.721], [3.742, 4.692, 22.014], [2.329, 9.949, 21.528], [0.937, 2.81, 16.75], [5.964, -0.095, 14.291], [7.055, 3.335, 13.919], [7.594, 3.172, 19.365], [0.698, 1.599, 14.116], [1.844, 7.537, 17.12], [10.348, -0.085, 14.871], [4.876, 1.027, 17.335], [4.473, 0.782, 13.386], [8.551, 6.574, 15.13], [2.172, 5.655, 14.476], [4.774, 3.112, 14.002], [6.29, 10.016, 18.035], [3.652, 1.261, 19.894], [10.062, 1.202, 17.818], [6.508, 2.45, 17.77], [9.053, 3.043, 17.762], [0.88, 10.048, 16.835], [9.681, 8.474, 15.402], [8.433, 4.642, 16.054], [3.228, 2.713, 12.401]]}, "notes_on_the_results": {"known_limit": "Where our DFT code holds a lanthanide's 4f shell in the core, it uses pslibrary's PAW files with an added f projector. That projector was set by agreement with VASP, so a repeat in VASP isn't wholly independent. "}, "run_times": ["melt and quench of 2 cells with the learned potential PET-MAD, 64 runs (164 atoms): 2,062 to 6,628 s each on 4 vCPUs (AMD EPYC, Intel Xeon).", "r²SCAN relaxation in our DFT code, 128 runs (164 atoms): 166 to 1,168 s each on 16 vCPUs (AMD EPYC, Intel Xeon).", "HSE06 single point in our DFT code, 4 runs (164 atoms): 522 to 1,091 s each on 16 vCPUs (AMD EPYC, Intel Xeon)."]}